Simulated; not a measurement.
{"series": "B on Bi's site in different crystals", "what_changes": "the host, in order of its band gap", "about": "These values are gathered from the members' own records, and the series may have further members that aren't given here. A pair of members is compared in the methods that have both. The methods disagree on it if two put it in opposite orders, each by more than any stated margin, and it's otherwise too close to tell if one is within that margin. Signs are counted likewise. A percentage is null where the mean size is within the margin. Agreement between methods doesn't show that they're right.", "quantities": [{"quantity": "formation energy from the elements at 0 K, with the Fermi level in mid-gap, in eV", "methods_and_checks": ["The guest comes from its element at 0 K, and any atom that it replaces returns to its own, so no compound limits their chemical potentials. The Fermi level is in the middle of HSE06's gap, and each method has its own lowest charge there. The elements have r²SCAN's structures and magnetic orders in each method, but for weak moments and moves worth under 0.05 eV, and any change that r²SCAN found in a larger supercell is added in each. Unless it's noted otherwise, the r²SCAN and rev-vdW-DF2 values are VASP's, shifted by our DFT code's difference from it on single points in r²SCAN. The HSE06 value comes from the same code and supercells as its levels, with no dispersion forces. The rev-vdW-DF2 value comes from single points in VASP on r²SCAN's structures and spins, at each charge within 0.5 eV of the lowest in r²SCAN. HSE06's and rev-vdW-DF2's formation energies haven't been checked against measurements."], "members": [{"member": "BiSbTe3 (P2/m)", "r²SCAN+rVV10": 2.24, "HSE06": 2.14, "rev-vdW-DF2": 2.27}, {"member": "Bi2Se3 (R-3m)", "r²SCAN+rVV10": 1.64, "HSE06": 1.43, "rev-vdW-DF2": 1.7}, {"member": "Bi2Te3 (R-3m)", "r²SCAN+rVV10": 2.34, "HSE06": 2.27, "rev-vdW-DF2": 2.42}], "agreement": {"margin": 0.1, "all methods": {"on_each_member's_sign": {"agree": 3, "disagree": 0}, "on_each_pair's_order": {"agree": 2, "disagree": 0, "too_close_to_tell": 1}}, "HSE06 against r²SCAN+rVV10": {"on_each_member's_sign": {"agree": 3, "disagree": 0}, "on_each_pair's_order": {"agree": 2, "disagree": 0, "too_close_to_tell": 1}, "mean_difference": -0.127, "mean_absolute_difference_as_percent_of_the_mean_size": 6.1, "mean_absolute_difference_in_changes_between_members_as_percent_of_their_mean_size": 20.0}, "rev-vdW-DF2 against r²SCAN+rVV10": {"on_each_member's_sign": {"agree": 3, "disagree": 0}, "on_each_pair's_order": {"agree": 2, "disagree": 0, "too_close_to_tell": 1}, "mean_difference": 0.0567, "mean_absolute_difference_as_percent_of_the_mean_size": 2.7, "mean_absolute_difference_in_changes_between_members_as_percent_of_their_mean_size": 7.1}}}]}